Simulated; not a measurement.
{"formula": "Pd9CuBi2", "space_group": "P4/mmm", "property": "orbital make-up of the electronic states", "method": {"name": "r²SCAN, with Löwdin's projections of the states", "program": "our DFT code", "known_error": "In our tests on 61 crystals, our DFT code and VASP agreed within 0.05 eV on a centre and 1 point on a share nine times in ten, but another choice of orbitals often changes a share by 10 to 60% of itself, and typically moves a centre by 0.1 eV, or by 0.3 for an early metal's d and 0.7 for a metal's p."}, "notes": ["Our DFT code projects the states on free atoms' orbitals, made orthogonal by Löwdin's method, and our own script averages over energy, so counts and shares are approximate.", "A shell's centre is the mean energy of the middle 80% of its filled states, over all its element's atoms, and its marks are the means around their 10% and 90% points. Its count includes its share of the bonds, so a formally empty shell has one too.", "Energies are from the Fermi level, and states are counted down to −12 eV, or −17 for Bi 6s and Bi 6p. A shell may have gaps between its marks, so its centre is a mean and needn't be a level. Weight in a distant band can pull a mark far out, and the centre too.", "Densities of states are of both spins, and are converged to about 5%, except beside narrow peaks and in dips. Those at the Fermi level are averaged over about 0.1 eV, so beside a steep edge they take in its tail.", "The rest of the states lies in shells that aren't named, such as most elements' outer s, or in no orbital, as between the atoms. Most metals' empty p shells aren't projected on, so their neighbours' counts and shares take in part of that weight.", "These states are calculated without spin–orbit coupling, which would split Bi 6p."], "structure": {"cell": {"a": 4.037, "c": 11.924}, "sites": [["Pd", "1a", 0, 0, 0], ["Pd", "2e", 0, 0.5, 0.5], ["Pd", "2g", 0, 0, 0.3315], ["Pd", "4i", 0, 0.5, 0.1522], ["Cu", "1c", 0.5, 0.5, 0], ["Bi", "2h", 0.5, 0.5, 0.318]], "relaxed_in": "r²SCAN", "starting_structure": "a calculated one from the Alexandria database"}, "values": {"filled_shells": {"Pd 4d": {"electrons_per_atom": 9.4, "centre_eV": -2.56, "lower_mark_eV": -4.5, "upper_mark_eV": -0.8}, "Cu 3d": {"electrons_per_atom": 9.8, "centre_eV": -1.83, "lower_mark_eV": -3.3, "upper_mark_eV": -0.7}, "Bi 6s": {"electrons_per_atom": 1.7, "centre_eV": -11.17, "lower_mark_eV": -12.5, "upper_mark_eV": -2.2}, "Bi 6p": {"electrons_per_atom": 2.9, "centre_eV": -4.52, "lower_mark_eV": -6.0, "upper_mark_eV": -1.4}}, "states_at_the_fermi_level_per_eV_per_atom": 0.68, "mean_states_per_eV_per_atom_in_ranges_from_the_fermi_level": {"−1.5 to 0 eV": 1.47, "−0.3 to 0 eV": 0.87, "0 to 0.3 eV": 0.34, "0 to 1.5 eV": 0.37}, "shares_at_the_fermi_level_percent": {"Pd 4d": 78, "Bi 6p": 6, "Cu 3d": 3, "Bi 6s": 1, "the rest": 12}, "states_at_the_fermi_level_per_eV_per_atom_of_its_element": {"Pd 4d": 0.71, "Cu 3d": 0.25, "Bi 6s": 0.052, "Bi 6p": 0.25}}, "ground_state": {"method": "r²SCAN", "program": "our DFT code", "energy_above_hull_meV_per_atom": 18, "magnetic_order": "none"}, "notes_on_the_results": {"notes": ["Within 1.5 eV of the Fermi level the density of states, per eV and atom and averaged over about 0.1 eV, is highest (2.52) at the lower end of that range. Within 1.5 eV of the Fermi level it is lowest (0.20) at +0.40 eV."]}, "run_times": {"this_property": ["Our DFT code, r²SCAN single point with density of states (12 atoms, 243 k-points, 1,536-point k-mesh for the density of states): 22 s on 16 vCPUs (AMD EPYC)."]}}